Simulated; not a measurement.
{"formula": "InGa7Sn2", "space_group": "Cmmm", "property": "plasma frequency and Fermi velocity", "method": {"name": "r²SCAN", "program": "The DFT code and BoltzTraP2 26.3.1", "known_error": "In our tests on 28 metals, its plasma frequencies missed the measured ones by 13% in the median and were mostly too high, most of all in the magnets Fe and FeSn, at 1.7 and 2.6 times the measured."}, "notes": ["BoltzTraP2 interpolated the bands from 16213 irreducible k-points. The sums over the Fermi surface are at 300 K, without spin–orbit coupling. The plasma frequency is Drude's, unscreened. All electrons are taken to have one mean free path λ, which isn't calculated. Correlations that make electrons heavier are left out.", "The remaining notes are on the crystal's structure and ground state.", "r²SCAN puts grey tin, the reference for Sn, about 0.1 eV per atom too far below white tin, the metal (against the real difference in Mehl et al., arXiv:2010.07168). So a metal's formation energy can be about 0.1 eV too high for each Sn atom, as our fit to measured intermetallics also finds, with a wide scatter. That changes its energy above the hull only where elemental Sn is a competing phase."], "values": {"plasma_frequency_eV": 6.9, "rms_fermi_velocity_1e5_m_per_s": 10.8, "resistivity_times_mean_free_path_1e-16_ohm_m2": 11.6, "lowest_plasma_frequency_eV": 6.64, "highest_plasma_frequency_eV": 7.13, "resistivity_times_mean_free_path_along_best_axis_1e-16_ohm_m2": 10.4, "resistivity_times_mean_free_path_along_worst_axis_1e-16_ohm_m2": 12.9}, "structure": {"cell": {"a": 6.241, "b": 18.511, "c": 3.892}, "sites": [["In", "2a", 0, 0, 0], ["Ga", "2c", 0.5, 0, 0.5], ["Ga", "4i", 0, 0.3825, 0], ["Ga", "8q", 0.2061, 0.1069, 0.5], ["Sn", "4j", 0, 0.264, 0.5]], "relaxed_in": "r²SCAN", "starting_structure": "a calculated one from the Alexandria database"}, "ground_state": {"method": "r²SCAN", "program": "dft", "energy_above_hull_meV_per_atom": 162, "magnetic_order": "none"}, "notes_on_the_results": {"notes": ["The plasma frequency is 7.13 eV along c, 6.92 along a and 6.64 along b, with a root mean square of 6.90. On their own k-mesh, these sums have 0.35 states per eV and atom at the Fermi level.", "The resistivity times λ is 10.4 × 10⁻¹⁶ Ω m² along c, 11.9 along a and 12.9 along b, with a harmonic mean of 11.6."]}, "run_times": {"this_property": ["r²SCAN single point with band energies, 24 runs (10 atoms, 240 k-points): from 7 s (bands at 170 k-points) to 1.8 min (bands at 2,027 k-points) on 16 vCPUs, summing to 20 min.", "BoltzTraP2, band interpolation and Boltzmann transport, 5 runs (10 atoms): from 14 s (8 bands, 68 irreducible k-points) to 79 s (8 bands, 2,754 irreducible k-points) on 4 vCPUs (AMD EPYC), summing to 2.7 min.", "BoltzTraP2, band interpolation and Boltzmann transport, 2 runs (10 atoms, 9 bands): 4.0 min (7,704 irreducible k-points) and 26 min (16,213 irreducible k-points) on 32 vCPUs.", "Together these used 21 vCPU-hours."]}}